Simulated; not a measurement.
{"formula": "NaF", "space_group": "Fm-3m", "property": "Bader charges", "method": {"name": "r²SCAN, with Bader's analysis of the density", "program": "our DFT code", "known_error": "In our tests on over 100 crystals, our DFT code's and VASP's mean charges of an element differed by 0.01 e in the median, and by about 0.3 e at most, in perchlorates, where our DFT code's match a calculation with all the electrons."}, "notes": ["A Bader charge is not an oxidation state: in a salt it's usually smaller, and in an alloy it also counts how the atoms share the space.", "Our own script averages the atoms' charges, and gives any maximum of the density on a bond between two like atoms of a non-metal or metalloid to those atoms.", "The remaining notes are on the crystal's structure and ground state.", "The gap of a halide in r²SCAN is typically 25 to 35% too narrow, by our tests."], "values": {"mean_charges_e": {"Na": 0.89, "F": -0.89}, "mean_basin_volumes_Å3": {"Na": 7.8, "F": 16.5}}, "structure": {"cell": {"a": 4.594}, "sites": [["Na", "4a", 0, 0, 0], ["F", "4b", 0.5, 0.5, 0.5]], "relaxed_in": "r²SCAN", "starting_structure": "a measured one from the Crystallography Open Database"}, "ground_state": {"method": "r²SCAN", "program": "our DFT code", "energy_above_hull_meV_per_atom": 0, "magnetic_order": "none"}, "run_times": {"this_property": ["Our DFT code, r²SCAN single point with Bader charges (2 atoms, 12×12×12 k-mesh): 1 s on 4 vCPUs (AMD EPYC)."]}}